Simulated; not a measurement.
{"formula": "CuScS2", "space_group": "P3m1", "property": "point defect", "of": {"defect": "interstitial H"}, "method": {"name": "r²SCAN supercell at one k-point, searched from several starting structures in PBEsol, corrected for its size, and set against HSE06's band edges", "program": "VASP 6.6.1, with our DFT code for the band edges and the permittivity, and pydefect 0.10.1 for the correction", "known_error": "Hydrogen's levels were 0.07 eV from measured ones on average in eight semiconductors; formation energies were 0.5 eV off for Schottky and Frenkel pairs, nearly all in halides, and a like calculation of neutral oxygen vacancies was 0.8 eV off."}, "notes": ["Charges from +1 to −1 were calculated, in a supercell of 48 atoms whose images lie 9.6 Å apart. There, at one mean-value k-point, away from Γ, VASP relaxed 13 defect structures with PBEsol, and then, with r²SCAN, the best at each charge that the defect held. A relaxation stops, often at its first step in the second functional, once it is predicted to gain under 4 meV more in the first or 8 meV in the second, and that gain is counted. One that runs out of steps may have up to 50 meV left. The size correction (after Kumagai and Oba) uses a static permittivity of 12 to 21 by axis.", "H₂ is taken as no richer than at 1000 K and 1 bar, and all else is at 0 K. Steam and hydrogen's other gaseous compounds are counted only as solids at 0 K, so in a crystal that hydrogen reduces easily the true formation energy is higher.", "Only its likeliest places were calculated, so a lower one may have been missed. Only the nearest neighbours are listed, so longer bonds may be left out.", "The remaining notes are on the crystal's structure and ground state.", "r²SCAN puts Cu's and Ag's filled d levels too high, so such a compound's gap is typically 0.6 to 1.1 eV too narrow, and can close."], "caution": "Some of these results are doubtful; see the notes after them.", "values": {"host_band_gap_eV": 1.89, "stable_charges": [1, -1], "transition_levels": [{"charges": "+1/-1", "above_valence_band_eV": 1.14, "below_conduction_band_eV": 0.76}], "formation_energy_with_fermi_level_at_valence_band_top_eV": {"+1": 0.97, "-1": 3.24}, "formation_energy_with_fermi_level_in_mid_gap_eV": 1.92, "growth_for_these_energies": {"favours_the_defect": "most", "chemical_potentials_from_elements_at_0_K_eV": {"H": -0.71}, "in_equilibrium_with": ["H₂ gas at 1000 K and 1 bar"]}}, "structure": {"cell": {"a": 3.735, "c": 5.997}, "sites": [["Cu", "1a", 0, 0, 0], ["Sc", "1b", "1/3", "2/3", 0.3989], ["S", "1a", 0, 0, 0.6232], ["S", "1c", "2/3", "1/3", 0.1401]], "relaxed_in": "r²SCAN", "starting_structure": "a measured one from the Crystallography Open Database"}, "ground_state": {"method": "r²SCAN", "program": "our DFT code", "energy_above_hull_meV_per_atom": 0, "magnetic_order": "none"}, "notes_on_the_results": {"notes": ["Aligned by the mean electrostatic potential, HSE06's valence-band top lies 0.55 eV below r²SCAN's, and its conduction-band bottom 0.23 eV above r²SCAN's, whose gap is 1.11 eV with the supercell's settings. Unless it is said below, a deep level stays put while those edges move, so its depth changes by that edge's shift.", "The level (+1/−1) takes more than one electron at once (negative U), and there the charge 0 lies 0.66 eV higher with its electron self-trapped (and its self-interaction taken out).", "At a charge of +1, it has 1 S at 1.39 Å. At a charge of −1, it has 3 Sc at 2.00 Å.", "These further numbers aren't settled. The distortion that traps the electron costs 1.08 eV, so that its light would peak at 0.71 eV.", "With the Fermi level at the valence-band top, the formation energy is 2.77 eV at a charge of 0. By these runs that charge is never stable."]}, "run_times": {"this_property": ["Our DFT code, r²SCAN single point (4 atoms, 144 k-points): 5 s on 4 vCPUs (AMD EPYC).", "Our DFT code, HSE06 single point with band energies (4 atoms, 243 k-points, bands at 2 k-points): 26 s on 16 vCPUs (AMD EPYC).", "Our DFT code, r²SCAN single point with band energies (4 atoms, 288 k-points, bands at 4 k-points): 6 s on 4 vCPUs (AMD EPYC).", "Our DFT code, r²SCAN DFPT Γ-point phonons, permittivity and Born charges with their ground state (4 atoms, 243 k-points, further k-points of its own for the field's response): 38 s on 4 vCPUs (AMD EPYC).", "pydefect, finite-size charge corrections, 16 runs: 2 to 3 s each on 4 vCPUs, summing to 40 s.", "Its runs, timed or not, include those on the perfect crystal, and any on an element, but not those behind its hull of competing phases."]}}